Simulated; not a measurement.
{"formula": "Na3MnSc3Se8", "space_group": "R-3m", "property": "magnetic ground state among collinear orders", "method": {"name": "r²SCAN", "program": "dft", "known_error": "On insulators without a U in our tests, it told rightly whether a magnet has a net moment or is an antiferromagnet in 124 of 135, missed measured ordered moments by 0.4 μB on average, and gave an order to 9 of 22 that really have none. Its competing phases and elements may have used any of our builds. Put on one zero, their energies agreed within 0.13 meV per atom in nine of ten, but about one magnetic run in fifty ended in another state."}, "notes": ["The moments are spins alone, and a site's is that within a sphere whose radius is about 0.4 of its atom's shortest bond.", "A label such as Se2 counts that element's sites, in the structure's order."], "caution": "Some of these results are doubtful; see the notes after them.", "values": {"magnetic_order": "antiferromagnetic", "kind_of_order_is_decided_in_this_method": true, "net_moment_μB_per_formula_unit": 0.0, "site_moments_μB": {"Mn": [3.4, -3.4], "Se2": [0.06, -0.06]}, "list_of_orders": [{"order": "the ground state's order (spins opposed in 2/3 of the Mn–Mn pairs at 7.70 Å and 2/3 at 8.27 Å)", "energy_meV_per_magnetic_atom": -4.6}, {"order": "spins opposed in 2/3 of the Mn–Mn pairs at 7.70 Å and 1/3 at 8.27 Å", "energy_meV_per_magnetic_atom": -4.1}, {"order": "spins opposed in none of the Mn–Mn pairs at 7.70 Å and all at 8.27 Å", "energy_meV_per_magnetic_atom": -1.7}, {"order": "parallel spins", "energy_meV_per_magnetic_atom": 0}]}, "structure": {"cell": {"a": 7.698, "c": 20.907}, "sites": [["Na", "9d", 0.5, 0, 0.5], ["Mn", "3a", 0, 0, 0], ["Sc", "9e", 0.5, 0, 0], ["Se", "6c", 0, 0, 0.2601], ["Se", "18h", 0.1579, 0.8421, 0.0698]], "relaxed_in": "r²SCAN", "starting_structure": "a calculated one from the Alexandria database"}, "ground_state": {"method": "r²SCAN", "program": "dft", "energy_above_hull_meV_per_atom": 38}, "notes_on_the_results": {"notes": ["By their coarse meshes of k-points, the list's energies can be several meV off.", "Spins are opposed in 2/3 of the Mn–Mn pairs at 7.70 Å and in 2/3 at 8.27 Å. The spins form alternating (012) layers, 5.6 Å apart. With its spins parallel, the net moment is 3.00 μB per formula unit, which counts the spin outside the spheres too.", "This is the lowest state found from four collinear starts. The list's distances and energies, per Mn, are from rougher runs with fewer k-points, on the structure relaxed from parallel spins. With the full k-points, and relaxed only where that promised a gain, this state lies 4.9 meV per Mn below parallel spins. Relaxing this order promised next to no gain, so its structure is the one to which the parallel start relaxed.", "Calculated moments can open a gap as narrow as this crystal's in one that is really a metal, as r²SCAN's do in TaSe₂, though a real gap may also be wider."]}}